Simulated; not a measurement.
{"formula": "Tl2HfI5Cl", "space_group": "I4mm", "property": "refractive index and optical absorption", "method": {"name": "r²SCAN+rVV10 by independent particles, moved to HSE06's gap, without excitons, local fields, phonons or spin–orbit coupling", "program": "dft", "known_error": "In our tests on 54 crystals with direct gaps over 1.2 eV, it missed the refractive index measured below the gap by 3% on average, while Abbe numbers were about a quarter too high, and absorption near the edge was often only half the measured."}, "notes": ["If p, d or f levels of Tl and I form a band edge, spin–orbit coupling mixes them, which can brighten a weak or forbidden transition, though not one that parity forbids, and can shrink the spread between polarisations.", "The onsets share the error of HSE06's gap. In our tests on ten halides of Tl or Pb, HSE06 without spin–orbit coupling missed the measured gap by 0.3 eV on average, either way.", "In our tests on five halides of Tl or Pb, HSE06's gap with the coupling was 0.4 to 1.0 eV narrower than the measured one.", "The remaining notes are on the crystal's structure and ground state.", "The gap of a halide in r²SCAN+rVV10 is typically 25 to 35% too narrow, by our tests.", "With spin–orbit coupling a gap in r²SCAN+rVV10 is usually too narrow, so it needn't be nearer the real one than the gap without."], "caution": "Some of these results are doubtful; see the notes after them.", "values": {"refractive_index_at_long_wavelengths": 2.29, "electronic_permittivity": 5.25, "refractive_index_at_589_nm": 2.46, "birefringence_at_long_wavelengths": 0.009, "birefringence_at_589_nm": 0.0, "abbe_number": null, "onset_of_direct_absorption_at_1_per_μm_eV": 2.9, "onset_above_band_gap_eV": 0.4, "onset_of_direct_absorption_at_10_per_μm_eV": 3.33, "direct_absorption_at_589_nm_per_μm": 0, "efficiency_of_an_ideal_solar_cell_0.5_μm_thick_by_direct_absorption_percent": 5.3}, "structure": {"cell": {"a": 8.081, "c": 10.453}, "sites": [["Tl", "4b", 0, 0.5, 0], ["Hf", "2a", 0, 0, 0.2332], ["I", "2a", 0, 0, 0.9651], ["I", "8c", 0.2488, 0.2488, 0.2227], ["Cl", "2a", 0, 0, 0.4619]], "relaxed_in": "r²SCAN+rVV10", "starting_structure": "a calculated one from the Alexandria database"}, "ground_state": {"method": "r²SCAN+rVV10", "program": "dft", "energy_above_hull_meV_per_atom": 46, "magnetic_order": "none"}, "notes_on_the_results": {"notes": ["Every transition is moved up by 0.58 eV, which makes the least direct gap 2.55 eV, as in HSE06. The band gap in HSE06 is 2.51 eV, and without phonons nothing is absorbed between the two.", "The transition across r²SCAN+rVV10's least direct gap, at Γ, is weak: its Kane energy 2|p|²/m is 0.02 eV, as a mean over polarisations (0.03 across c and 0.00 along c). That is summed over the 2 transitions within about 0.03 eV of the lowest. The first transition at that point whose mean Kane energy is 1 eV or more lies 0.35 eV higher.", "Direct absorption that is under 1 per μm, but can still matter in a thick piece, begins at the least direct gap of 2.55 eV.", "Some polarisation reaches 1 per μm at 2.88 eV, and at 3.04 eV all of them do, a spread of 0.16 eV. By axis, it is first reached at 3.04 eV across c and 2.88 eV along c.", "Up to 10 eV, the mean ε₂, smoothed by 0.1 eV, has peaks of 6.1 at 3.7 eV, 6.4 at 5.2 eV, 6.9 at 6.1 eV and 4.2 at 8.3 eV.", "The index rises by 0.1677 from 656 to 486 nm, for an Abbe number of 8.7, which doesn't count, since the crystal absorbs at or near those wavelengths.", "Sunlight (AM1.5G) offers 6.1 mA/cm² above the band gap of 2.51 eV, of which a film 500 nm thick on a mirror, with no reflection at its front, absorbs 2.6. With only the radiative loss of a perfect absorber with that gap, a film's efficiency would be 5.3%.", "Spin–orbit coupling, which is left out, narrows the least direct gap by 0.26 eV, and may move the onsets by as much.", "The remaining notes are on the crystal's structure and ground state.", "The crystal's relaxation moved far from the starting structure.", "The crystal's strongest bonds, judged by their lengths, formed layers before its relaxation, and now form a three-dimensional network."]}, "run_times": {"this_property": ["HSE06 single point with band energies (9 atoms, 3×3×3 k-mesh, bands at 4 k-points): 49 s on 16 vCPUs (Intel Xeon).", "r²SCAN+rVV10 single point with independent-particle optics (9 atoms, 75 k-points, 135 bands, k·p interpolation between the k-points): 76 s on 4 vCPUs (Intel Xeon).", "r²SCAN+rVV10 single point with independent-particle optics (9 atoms, 75 k-points, 1 k-point for the optics, 25 empty bands): 39 s on 4 vCPUs (Intel Xeon).", "Together these used 21 vCPU-minutes."]}}